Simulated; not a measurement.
{"fragment": "MoO2I2", "formula": "MoO2I2", "covered_by": "B*, 26 in the cell, or 23.2 a nm²", "face": "Mo(110)", "about": "Part of a network of reactions for the thermal atomic layer deposition of Mo on itself. The slab was cut from the crystal at rev-vdW-DF2's lattice (a = 3.149 Å), and is 6.7 Å thick, with its lowest 50% of atoms held. In rev-vdW-DF2's tests of this slab with Cl, CO and an adatom, a finer k-mesh than the energies' moved an energy of adsorption by up to 0.03 eV (1.5%), a wider cell (where the site was the same) by 0.02 eV (0.8%), and more held layers by 0.02 eV (0.9%), where the percentages are of those energies' mean size. ", "method": "Plane-wave PAW DFT in our DFT code. rev-vdW-DF2 made the structures and vibrations, from starts that learned potentials proposed, and r²SCAN+rVV10, optB88-vdW and RPBE are single points on those structures. optB88-vdW is close kin to rev-vdW-DF2, so their agreement shows little. RPBE has no dispersion, so it binds large fragments too weakly, to the slab and to each other. A star marks what is adsorbed. Energies are electronic, with no zero-point energy unless they say so. PET-MAD ran with D3 dispersion. The slab is Mo64, with its lowest 32 atoms held, in a cell of 1.12 nm² by 27.5 Å, with a dipole correction. Its k-mesh is 2×2 shifted for structures and 3×3 for energies, which are extrapolated from a Gaussian smearing of 0.2 eV. Each energy had a search for lower electronic states. rev-vdW-DF2's also tested for a magnet, and the other methods have spin only where it found one. In a bond or a structure the slab's atoms are marked (s) and the layer's (l), and z is from the slab's highest atom under the layer alone. Atoms count as bonded within 1.22 times the sum of their covalent radii plus 0.1 Å, and hollows of different stacking aren't told apart. Wavenumbers are with the slab held still, so by the reduced mass the stretch of a bond to one of its atoms is too low, by up to about half where that atom is much the lighter. The layer is held still too, so the stretch of a heavy atom's bond to one of its light atoms can be several times too low. The layer serves as the surface. Its atoms stay near their places in the lowest arrangement found in which all touch the slab, and none of the slab's moves by over about 1.8 Å. Each energy is taken against that layer alone. Whatever the equation names is added to the whole layer. Whether such a layer would form, or last at a process's temperature, isn't tested here.", "the_layer_alone_in_rev-vdW-DF2": {"copies_by_their_bonds": {"B to 3 Mo": 22, "B to 4 Mo": 4}, "contacts_of_bonding_length_between_copies": {"B–B": 40}}, "known_errors": ["Against 9 binding energies of H, O and small molecules on Ru, Rh and Ir, derived from measurements, the mean absolute error was 0.33 eV (29% of the mean size) in rev-vdW-DF2, 0.49 (43%) in r²SCAN+rVV10, 0.33 (29%) in optB88-vdW and 0.29 (25%) in RPBE. In rev-vdW-DF2, all of them were too strong. RPBE's error is mostly that of NH₃ and two alkanes, which it binds too weakly or not at all. In rev-vdW-DF2, 7 differences between them of over 0.2 eV (0.61 on average) were 25% off, and 100% had the right sign. So rev-vdW-DF2 missed our pass mark (0.2 eV and 25%, with differences under 50% off and 85% right in sign). Trends between faces are barely tested. No measured case had a halogen, a precursor or a large ligand, or was on Mo or a compound.", "In all 26 whole reactions that were checked against tabulated enthalpies (of metal halides, carbonyls and RuO₄), all four methods put the way from the gaseous precursor to the film too far uphill, by a mean 1.6 to 1.9 eV a molecule (47% to 57% of the mean size). Their spread doesn't show this error, and how it's shared among the steps is unknown.", "That check is of clean faces. Among spectators only two values were checked, water's binding among O on Ru and CO's barrier to burning among O on Rh (with 0.44 of a layer, against the measured 0.5), and the mean absolute error was 0.18 eV (20% of the mean size) in rev-vdW-DF2, 0.33 (37%) in r²SCAN+rVV10, 0.18 (21%) in optB88-vdW and 0.27 (30%) in RPBE. These are too few for a pass.", "A lower arrangement may exist. A fragment that is no step's reactant has seldom had such a start.", "Of 161 random states and tops on covered faces, a search twice as long from another seed found one lower by over 0.1 eV for 29 (18%), by 1.12 eV at most, and only a higher one for 25. It found one for 1 of the 2 that had none.", "In 14 random cases with no spin in the narrower cells, VASP's r²SCAN+rVV10 gave the saddles' heights over their two ends within 0.008 eV of this program's on average (1.0% of their mean size), and 0.04 eV at worst."], "search": "The learned potential PET-MAD relaxed 112 starts, and then 96 changes to the lowest. The starts brought the free molecule down onto the layer, so a lower form may lie behind a barrier. Another learned potential relaxed the lowest again, with more starts. DFT relaxed 5 of the proposed structures.", "reaction": "MoO2I2(g) → MoO2I2*", "its_energy_eV": {"covered": {"rev-vdW-DF2": -1.6, "r²SCAN+rVV10": -1.74, "optB88-vdW": -1.72, "RPBE": -0.44, "range": "1.30 eV, 95% of their mean size (0.14 eV without RPBE)", "signs": "agree"}, "clean": {"rev-vdW-DF2": -6.28, "r²SCAN+rVV10": -7.0, "optB88-vdW": -6.14, "RPBE": -4.01}}, "rise_from_the_clean_face_eV": {"rev-vdW-DF2": 4.68, "r²SCAN+rVV10": 5.27, "optB88-vdW": 4.42, "RPBE": 3.57, "range": "1.70 eV, 38% of their mean size (0.85 eV without RPBE)", "signs": "agree"}, "in_rev-vdW-DF2": {"bonded": "O to 1 B", "bonded_on_the_clean_face": "Mo to 4 Mo; I to 4 Mo (×2); O to 3 Mo (×2)", "bonds_to_the_slab_Å": {"O5–B(l)": [1.38]}, "own_bonds_Å": {"Mo1–I2": 2.59, "Mo1–I3": 2.6, "Mo1–O4": 1.68, "Mo1–O5": 1.84}, "bader_charge_e": -0.54, "bader_charges_e": {"Mo1": 1.88, "I2": -0.23, "I3": -0.22, "O4": -0.71, "O5": -1.27}, "work_function_eV": {"the_layer_alone": 5.95, "with_it": 5.39}, "moment_of_the_cell_μB": 0.38, "structure_Å": "Mo1 0.00 0.00 4.54; I2 -0.96 -2.30 5.26; I3 2.57 -0.12 4.87; O4 -0.60 1.19 5.55; O5 -0.40 0.23 2.76; B(l) -0.93 0.64 1.55"}, "notes": ["MoO2I2* is bound differently on the clean face (Mo to 4 Mo; I to 4 Mo (×2); O to 3 Mo (×2)), so the two faces' values are of unlike states."], "doubts": ["Some of these results are doubtful; see the notes after them."], "notes_on_the_results": {"doubts": ["On PET-MAD 109 of 112 starts of MoO2I2* on the clean face broke up, so it may split as it lands. Its state is only the lowest that stayed whole."]}, "run_times": ["a search for a fragment's layers with the learned potential PET-MAD (90 atoms): 1,291 s on 16 vCPUs (AMD EPYC).", "anneals by molecular dynamics, and relaxations with a learned potential, and not DFT (90 atoms): 108 s on one shared H100.", "relaxations with a learned potential, and not DFT, 2 runs (90 to 95 atoms): 1 to 19 s each on one shared H100.", "rev-vdW-DF2 relaxation of a slab in our DFT code, 10 runs (90 to 95 atoms): 45 to 1,023 s each on 16 vCPUs (AMD EPYC, Intel Xeon).", "rev-vdW-DF2 single point on a slab in our DFT code, with a search for lower electronic states, 4 runs (90 to 95 atoms): 60 to 1,810 s each on 16 vCPUs (AMD EPYC, Intel Xeon).", "a search for a fragment's poses with the learned potential PET-MAD (95 atoms): 482 s on 16 vCPUs (Intel Xeon).", "r²SCAN+rVV10 single point on a slab in our DFT code, with a search for lower electronic states, 2 runs (90 to 95 atoms): 189 to 1,007 s each on 16 vCPUs (AMD EPYC, Intel Xeon).", "optB88-vdW single point on a slab in our DFT code, with a search for lower electronic states, 2 runs (90 to 95 atoms): 83 to 1,201 s each on 16 vCPUs (Intel Xeon).", "RPBE single point on a slab in our DFT code, with a search for lower electronic states, 2 runs (90 to 95 atoms): 106 to 656 s each on 16 vCPUs (AMD EPYC, Intel Xeon).", "rev-vdW-DF2 force constants of an adsorbate by finite differences in our DFT code (95 atoms): 1,276 s on 16 vCPUs (Intel Xeon)."]}